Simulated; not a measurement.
{"formula": "Hf2CoGa", "space_group": "P2_1/m", "property": "altermagnetism and spin splitting", "method": {"name": "r²SCAN", "program": "dft", "known_error": "Its classing of a given order agreed with a second analysis for all 137 antiferromagnets in our tests, so it is as sure as the calculated order and structure."}, "notes": ["The values leave out spin–orbit coupling.", "The remaining notes are on the crystal's structure and ground state.", "r²SCAN puts the magnetic metals Cr, Fe and Co too low in energy beside many of their compounds, so one that has been made can seem unstable, most of all where that element is among its competing phases."], "caution": "The crystal's structure or ground state is in some doubt; see the notes after the results.", "values": {"is_altermagnet": false, "largest_spin_moment_within_a_sphere_μB": 0.92}, "structure": {"cell": {"a": 5.389, "b": 4.024, "c": 6.818, "beta": 110.62}, "sites": [["Hf", "2e", 0.1909, 0.25, 0.4363], ["Hf", "2e", 0.2276, 0.25, 0.9125], ["Co", "2e", 0.6549, 0.25, 0.2938], ["Ga", "2e", 0.6661, 0.25, 0.7835]], "relaxed_in": "r²SCAN", "starting_structure": "a guess, made by putting other elements into a known structure and scaling its cell"}, "ground_state": {"method": "r²SCAN", "program": "dft", "energy_above_hull_meV_per_atom": 82, "magnetic_order": "antiferromagnetic"}, "notes_on_the_results": {"notes": ["In the calculated order, spins are parallel out to 4.02 Å, and opposed in all of the Co–Co pairs at 4.26 Å and in all at 4.29 Å. The real crystal's pattern can be another.", "It isn't an altermagnet, since an inversion takes one spin's atoms to the other's, which makes the two spins' bands the same at every k-point. None of the orders that were searched is one.", "The remaining notes are on the crystal's structure and ground state.", "Only some starts reach its moments, and DFT often gives such a metal moments that the real one lacks, so this one's may not be real."]}}